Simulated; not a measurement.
{"formula": "InMoF6", "space_group": "Fm-3m", "property": "band gap and magnetic moments under pressure", "method": {"name": "r²SCAN+U (U = 2.7 eV on Mo), from cells of slightly less and more volume with the shape and atoms relaxed, at 0 K", "program": "dft", "known_error": "In our tests of r²SCAN on nine mostly stiff crystals without moments, the gap's dE/d ln V was on average 1.0 eV from the measured one and its dE/dP 7 meV per GPa, though a soft crystal's error per GPa can be many times that, and those tests say nothing of a magnet's slopes."}, "notes": ["The remaining notes are on the crystal's structure and ground state.", "The gap in r²SCAN+U may be too narrow, but a U on Mo or W can also open a gap in a crystal that is really a metal.", "r²SCAN+U can choose the wrong magnetic order, or give one to a crystal that really has none."], "caution": "The crystal's structure or ground state is in some doubt; see the notes after the results.", "values": {"gap_slope_with_pressure_meV_per_GPa": 32.7, "gap_slope_with_log_volume_eV": -3.26, "least_direct_gap_slope_with_log_volume_eV": -3.26, "log_moment_slope_with_log_volume": 0.03, "hydrostatic_bulk_modulus_GPa": 99.9}, "structure": {"cell": {"a": 8.253}, "sites": [["In", "4a", 0, 0, 0], ["Mo", "4b", 0.5, 0.5, 0.5], ["F", "24e", 0.2502, 0, 0]], "relaxed_in": "r²SCAN+U (U = 2.7 eV on Mo)", "starting_structure": "a calculated one from the Alexandria database"}, "ground_state": {"method": "r²SCAN+U", "program": "dft", "energy_above_hull_meV_per_atom": 29, "band_gap_eV": 3.17, "magnetic_order": "ferromagnetic", "kind_of_order_is_decided_in_this_method": false}, "notes_on_the_results": {"notes": ["With 2% less and more volume (steps of 0.02 in ln V), and the shape and atoms relaxed, in the same magnetic order, the pressure changes by +2.09 and −1.91 GPa, which is a bulk modulus of 99.9 GPa.", "The r²SCAN+U gap changes by +66 meV when squeezed and by −64 meV when stretched, so dE/d ln V is −3.26 eV and dE/dP is 32.7 meV per GPa.", "The gap stays direct, so the least direct gap has nearly the same slope.", "The integral of the spin density's size, which is 0.38 μB per atom, changes by −0.07% when squeezed and by +0.07% when stretched, so d ln m/d ln V is 0.03. The net moment doesn't change.", "The remaining notes are on the crystal's structure and ground state.", "The magnetic order is undecided, since the lowest states are too close to rank with confidence.", "The gap depends on the order: in r²SCAN+U and on the same k-points, another state, with opposed spins and no net moment, has a gap that is 0.14 eV wider."]}, "run_times": {"this_property": ["r²SCAN+U relaxation in a fixed cell, 3 runs (8 atoms, 7×7×7 k-mesh, spin-polarised): from 7 s (1 step) to 12 s (2 steps) on 16 vCPUs, summing to 30 s.", "r²SCAN+U single point with band energies, 3 runs (8 atoms, 7×7×7 k-mesh, bands at 24 k-points, spin-polarised): 11 s each on 4 vCPUs (AMD EPYC), summing to 33 s.", "Together these used 10 vCPU-minutes."]}}